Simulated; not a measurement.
{"formula": "RbMnCl3", "space_group": "Pm-3m", "property": "a calculation that gave no result", "of": {"calculation": "magnetocrystalline anisotropy", "settings": {"functional": "r2SCAN", "self-consistent": false}}, "method": {"name": "magnetocrystalline anisotropy, for the crystal as relaxed in r²SCAN+U (U = 1.7 eV on Mn)", "program": "dft"}, "notes": ["The remaining notes are on the crystal's structure and ground state.", "In our tests on five chlorides and bromides, the gap in r²SCAN with a U was up to 1.5 eV too narrow.", "r²SCAN+U can choose the wrong magnetic order, or give one to a crystal that really has none."], "structure": {"cell": {"a": 5.071}, "sites": [["Rb", "1a", 0, 0, 0], ["Mn", "1b", 0.5, 0.5, 0.5], ["Cl", "3c", 0, 0.5, 0.5]], "relaxed_in": "r²SCAN+U (U = 1.7 eV on Mn)", "starting_structure": "a calculated one from the Materials Cloud three-dimensional crystals database, as copied in the data set Massive Atomic Diversity"}, "ground_state": {"method": "r²SCAN+U", "program": "dft", "energy_above_hull_meV_per_atom": 0, "magnetic_order": "antiferromagnetic"}, "notes_on_the_results": {"notes": ["It gave no orbital moments. Spin–orbit coupling is added to the collinear state by second variation. In r²SCAN the spin moments within atomic spheres are Mn ±4.41 μB. This calculation leaves out the U, so its moments and gap differ from the ground state's. Without spin–orbit coupling, and on a rough k-mesh, the gap is about 3.9 eV. The crystal and its order are cubic, so to second order in the coupling no direction is favoured. The fourth-order constant that is left isn't calculated. Orbital moments within atomic spheres are all under 0.002 μB. The finest k-mesh has 64 points, with 146 empty bands and a smearing of 0.05 eV."]}, "run_times": {"this_calculation": ["r²SCAN single point with force-theorem magnetic anisotropy (10 atoms, 4×4×4 k-mesh, spin-polarised): 22 s on 4 vCPUs (AMD EPYC)."]}}